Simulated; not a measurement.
{"formula": "MnCmO3", "space_group": "Pnma", "property": "magnetic ordering temperature, exchange couplings and magnons", "method": {"name": "r²SCAN linear response, with a classical Monte Carlo", "program": "The DFT code and UppASD 6.0.2", "known_error": "On insulators it came within a fifth of the measured ordering temperature for 10 of 16 in our first test, but within a quarter for only 3 of 11 in a second, where it gave 0.5 to 5 times the measured one."}, "notes": ["The spins are turned slightly, with all the electrons free to relax, and the energy is mapped on E = −Σ J e·e over pairs of unit vectors, so a positive J favours parallel spins.", "The response is on a k-mesh of 108 points, with 212 empty bands and a smearing of 0.05 eV.", "The response leaves out the U with which the crystal was relaxed.", "The Curie–Weiss temperature is much rougher than an ordering temperature, and can have the wrong sign where couplings compete.", "For Cr, Mn, Fe and Ni, r²SCAN's couplings are about 1.1 to 1.7 times too strong (judging by Alaei et al., arXiv:2504.15764). Classical spins order too low, which partly hides that in the temperature.", "The remaining notes are on the crystal's structure and ground state.", "Nearly all the compounds of Cm from which the hull is built are copies of like elements' compounds, so a missing competing phase is likelier than usual.", "In our tests on oxides, the gap in r²SCAN with a U missed measured ones by 0.5 eV on average, and was about as often too wide as too narrow.", "r²SCAN+U can choose the wrong magnetic order, or give one to a crystal that really has none."], "caution": "Some of these results are doubtful; see the notes after them.", "structure": {"cell": {"a": 5.888, "b": 7.538, "c": 5.391}, "sites": [["Mn", "4a", 0, 0, 0], ["Cm", "4c", 0.077, 0.25, 0.4837], ["O", "4c", 0.4735, 0.25, 0.5978], ["O", "8d", 0.1792, 0.5483, 0.7104]], "relaxed_in": "r²SCAN+U (U = 1.7 eV on Mn)", "starting_structure": "a guess, made by putting other elements into another crystal's structure, with its cell estimated from like compounds, by learned potentials and a fit to DFT's volumes"}, "values": {"curie_temperature_K": null}, "ground_state": {"method": "r²SCAN+U", "program": "dft", "energy_above_hull_meV_per_atom": 0, "magnetic_order": "ferrimagnetic"}, "notes_on_the_results": {"notes": ["Because of the f moments of Cm, none of the figures below is given as a value.", "In this calculation it is an insulator, with a gap of 0.18 eV. That is judged on a k-mesh, between whose points so narrow a gap may close. Its spins are Mn 3.94 and Cm 6.96 μB, with what they induce around them. Spin–orbit coupling is left out, and the functional describes the f moments of Cm badly, so what follows may be far from the truth.", "The chief couplings in meV, each with the first atom's number of such neighbours and how their spins lie: Mn–Cm −10.8 (2 at 3.12 Å, opposed), −7.0 (2 at 3.25 Å, opposed), −3.9 (2 at 3.39 Å, opposed), −0.30 (2 at 3.89 Å, opposed); Mn–Mn −1.4 (2 at 3.77 Å, parallel), +12.6 (4 at 3.99 Å, parallel); Cm–Cm −2.6 (4 at 3.88 Å, parallel). They are chosen by strength, number and nearness, and the strongest left out is Mn–Mn −2.2 (2 at 7.98 Å, parallel), +0.3 (2 at 7.98 Å, parallel).", "All of one atom's couplings add up to: Mn +89.0, Cm +31.8 meV. In such a sum each counts as positive where it favours this order. The model fades them out between 7 and 14 Å, and each sum is of the faded ones, though the chief couplings are given whole. In the model, parallel spins lie 44 meV per spin above this order, with the structure held.", "In the model this order is stable against every small turn, so no spiral, canting or other order lies lower.", "In a classical Monte Carlo (UppASD) it orders at 181 K, against 267 K in mean field. The Curie–Weiss temperature is −136 K for these classical spins. In a ferrimagnet the Curie–Weiss temperature describes only the susceptibility far above the transition, and says little about the transition itself.", "Magnons, by UppASD's linear spin-wave theory without anisotropy: their band is 75 meV wide, and the stiffness D of ħω = Dq² is 122 meV Å², the geometric mean of three principal values that run from 80 to 180. That is an exchange stiffness A of 2.5 pJ/m.", "With the same couplings, quantum spins that all had one S would have mean-field and Curie–Weiss temperatures (S + 1)/S times as large as these classical ones. But the model's moments differ in size, and if the real spins do too, no such factor holds.", "The remaining notes are on the crystal's structure and ground state.", "The crystal's relaxation began in space group P2_1/c with 20 atoms in the primitive cell, and ended within 0.03 Å of the higher symmetry of space group Pnma."]}, "run_times": {"this_property": ["r²SCAN single point (20 atoms, 72 k-points, spin-polarised, light settings): 22 s on 4 vCPUs (AMD EPYC).", "r²SCAN single point with exchange couplings (20 atoms, 108 k-points, spin-polarised): 18 min on 16 vCPUs (Intel Xeon).", "UppASD, classical Heisenberg Monte Carlo temperature scan with the model's ground state and spin waves (8 spins and 1,504 couplings per cell, supercells of some thousands of spins): 24 s on 16 vCPUs (AMD EPYC).", "Together these used 5.0 vCPU-hours."]}}